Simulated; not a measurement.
{"material": "amorphous SiO₂/largely crystalline HfO₂ with an oxide layer of 75% Zr and 25% Ga", "family": "dipole layers between amorphous silica and largely crystalline hafnia", "design": {"dopant": "Ga", "codopant": "Zr", "share": 75}, "added_cations_1e14_per_cm2": {"Ga": 1.81, "Zr": 5.44}, "method": "Learned potentials made this structure. NEP89 quenched the two films, and PET-MAD relaxed them, and then, with every mass set to 25 u, melted the middle of the stack at 5000 K, held it at 3200 K for 4.5 ps, cooled it to 1400 K in 9 ps and then to 100 K, and relaxed it. r²SCAN at 500 eV (PAW, Γ point, dipole correction) then relaxed it for up to 12 steps, towards 0.12 eV/Å. Atoms tagged 0 stayed where the potentials put them, and those tagged 2 moved as one body. The undoped stacks' and crystalline oxides' values were calculated beforehand in the DFT code, with the same PAW files. A threshold shift is the vacuum step of a blank, which is the same stack with a layer of HfO₂, less this stack's.", "check_against_measurements": "This method missed its check: for six elements, differences between mean shifts were 0.32 V off, where 0.25 was allowed and predicting no change gives 0.44. That supports a large change's direction, and not its size. The other quantities are unchecked. No measured shift was compared for Ga. No measured shift was compared for Zr.", "limits": "There is no silicon channel, gate metal or fixed charge, and the layer was put at the interface by hand. The potentials have no explicit long-range electrostatics. PET-MAD's energies favour large dipoles more than r²SCAN's do, so it probably exaggerates differences between layers. The slab's free faces can set its gap. The melt's height is fixed by an assumed volume for each oxide, which the added thickness mostly repeats.", "note": "This is one small glass. Its step scatters from glass to glass by 0.6 to 1.2 V, depending on the layer, so only the mean of many is a prediction. A state's shares are as the DFT code divides it among the atoms, and another division would give other shares.", "zero_of_the_shifts": "The blank only adds HfO₂ to HfO₂, which should shift nothing, yet its vacuum step lies 0.26 ± 0.05 V from that of the stack with no layer, for an unknown cause. So the zero of these shifts is unsure by about that much, and those from the blank were mostly more negative than the measured ones. This layer's mean shift is negative from the blank and positive from the stack with no layer, so the calculation doesn't show which way it moves a threshold.", "threshold_shift_of_all_cells_V": {"mean": -0.152, "standard_error": 0.068, "cells": 128, "mean_from_the_stack_with_no_layer": 0.113}, "r2SCAN": {"vacuum_step_hafnia_less_silica_eV": -1.587, "slab_gap_eV": 4.281, "highest_filled_state_shares": {"O": 0.95, "Si": 0.01, "Hf": 0.0, "Zr": 0.02, "Ga": 0.02}, "lowest_empty_state_shares": {"O": 0.51, "Si": 0.04, "Hf": 0.15, "Zr": 0.2, "Ga": 0.1}, "threshold_shift_V": -0.058, "largest_force_left_eV_per_angstrom": 0.083, "dopants": {"Ga": {"effective_coordination_number": 3.83, "oxygen_bond_angstrom": 1.852, "share_of_its_oxygens_on_Si": 0.43, "share_of_its_oxygens_on_Hf": 0.14}, "Zr": {"effective_coordination_number": 4.63, "oxygen_bond_angstrom": 2.036, "share_of_its_oxygens_on_Si": 0.42, "share_of_its_oxygens_on_Hf": 0.42}}, "Si_O_Si_bridges": 42, "oxygens_on_one_Si": 12, "O_O_bonds": 0}, "structure_from_the_learned_potentials": {"cell_angstrom": [10.5, 10.5, 29.0], "elements": "O Si Si O O Si Si O O Si O O Si O O O O O Si O O O O O O O O O Si O O Si O O O Si Si O O O Si O O O Si O O Si O O Si Si Si O Si O O O O Si O O Si Si Si O Si Si O O O O O O Hf O Hf Hf O O O O Hf Hf O Hf O O O O O O Hf Hf O O Hf Hf O O Hf O O Hf Hf O O O O Hf Hf O O Hf O O Hf O O O O O Hf O O Hf O Hf O Hf O O O O Hf O O O Hf O O O O Hf O Zr O Zr O O O O Zr Zr Zr O O O O Ga O Zr O Ga O O O", "tags": "01110100000101101000111101010101000000001111011110100011100101011101100111221122212122111222121122112212222111121121112212121211122222121122112111111111111111111111111", "positions_angstrom": [[0.079, 10.281, 7.664], [2.05, 3.68, 12.908], [7.555, 5.836, 10.333], [0.573, 3.414, 9.762], [1.404, 2.57, 7.46], [6.936, 3.257, 9.089], [5.028, 10.358, 7.028], [2.867, 2.865, 5.35], [10.083, 4.404, 7.684], [9.795, 4.608, 6.072], [2.537, 8.238, 8.432], [9.533, 2.584, 11.878], [1.362, 2.436, 5.839], [8.841, 8.713, 11.679], [2.787, 4.639, 13.951], [9.0, 10.304, 5.505], [6.655, 9.729, 10.763], [5.268, 10.115, 8.608], [1.043, 3.939, 8.26], [8.203, 4.44, 5.721], [8.726, 9.18, 9.132], [4.036, 6.692, 12.42], [9.494, 2.1, 15.059], [0.702, 8.733, 10.38], [4.459, 1.349, 6.725], [8.424, 2.905, 9.573], [0.972, 0.906, 5.448], [6.25, 5.908, 11.464], [0.024, 10.211, 6.027], [7.42, 7.334, 9.845], [4.045, 9.175, 6.495], [4.383, 6.918, 14.036], [6.815, 3.069, 7.504], [0.403, 8.743, 5.505], [2.076, 5.134, 7.865], [9.358, 0.05, 8.716], [3.682, 5.298, 8.087], [0.218, 3.483, 5.312], [10.279, 6.094, 5.623], [7.656, 1.917, 5.386], [4.699, 6.573, 10.919], [0.312, 9.427, 13.153], [3.014, 3.116, 11.771], [10.483, 4.914, 15.047], [0.621, 7.326, 6.246], [4.066, 5.598, 9.739], [4.419, 1.131, 13.426], [5.131, 9.676, 10.156], [4.259, 0.235, 10.934], [2.228, 7.192, 6.035], [10.447, 8.552, 11.851], [4.264, 2.882, 6.196], [7.805, 0.562, 6.25], [8.265, 0.832, 7.795], [9.78, 2.49, 10.298], [5.771, 2.572, 9.93], [6.948, 4.894, 9.223], [6.435, 10.212, 6.246], [4.238, 3.925, 7.454], [10.182, 9.161, 14.694], [4.31, 6.599, 7.334], [1.03, 6.251, 9.984], [3.308, 7.849, 7.044], [0.152, 5.753, 11.27], [1.128, 7.703, 9.149], [9.968, 0.917, 9.924], [7.058, 3.302, 5.934], [7.875, 8.767, 10.408], [4.738, 8.075, 10.338], [5.545, 3.432, 5.317], [0.199, 7.421, 7.83], [1.166, 2.629, 13.823], [9.658, 7.182, 20.042], [4.607, 3.913, 19.828], [4.216, 3.774, 22.162], [0.334, 3.776, 23.637], [5.936, 9.08, 19.475], [3.19, 7.431, 18.419], [5.631, 5.528, 21.679], [3.102, 5.523, 21.874], [2.776, 0.272, 23.685], [10.425, 7.587, 15.054], [6.88, 2.022, 23.263], [0.606, 5.508, 19.493], [8.353, 5.524, 21.875], [6.88, 9.022, 23.263], [7.501, 3.873, 16.212], [2.05, 9.227, 18.381], [4.908, 6.325, 17.846], [8.025, 7.272, 23.686], [5.585, 3.776, 23.635], [5.629, 2.026, 21.677], [3.206, 3.444, 18.084], [1.631, 9.021, 23.264], [7.128, 8.718, 17.683], [9.728, 3.807, 19.978], [1.63, 5.522, 23.265], [4.217, 7.274, 22.164], [0.425, 10.246, 15.616], [7.73, 6.816, 16.005], [1.63, 2.023, 23.263], [0.335, 0.276, 23.636], [4.595, 1.91, 18.037], [9.468, 3.773, 22.163], [9.467, 7.275, 22.163], [0.334, 7.278, 23.639], [0.38, 2.027, 21.679], [4.361, 4.18, 16.595], [7.203, 5.382, 18.251], [8.432, 7.205, 18.295], [5.74, 5.72, 19.595], [3.103, 9.022, 21.875], [5.892, 0.013, 15.754], [8.6, 3.766, 17.867], [8.026, 0.272, 23.685], [1.761, 3.846, 19.543], [6.95, 8.852, 15.718], [6.964, 0.217, 19.61], [2.775, 7.27, 23.687], [3.102, 2.025, 21.874], [7.327, 2.955, 19.076], [8.352, 9.024, 21.875], [3.432, 0.196, 18.021], [2.776, 3.772, 23.688], [1.696, 7.197, 19.793], [9.466, 0.274, 22.161], [4.369, 0.169, 20.0], [5.866, 1.842, 19.611], [7.012, 7.364, 19.836], [4.216, 0.274, 22.162], [5.584, 0.278, 23.635], [0.382, 5.528, 21.68], [8.353, 2.025, 21.873], [5.584, 7.277, 23.638], [0.379, 8.9, 19.486], [0.381, 9.027, 21.679], [5.55, 5.777, 14.386], [8.321, 5.131, 13.608], [6.881, 5.522, 23.264], [5.631, 9.026, 21.68], [4.394, 7.297, 20.065], [10.176, 0.283, 19.974], [8.026, 3.772, 23.687], [0.411, 2.14, 19.542], [1.873, 3.384, 16.48], [4.269, 10.346, 14.746], [2.938, 0.52, 16.064], [6.024, 5.166, 16.413], [4.54, 8.988, 17.919], [9.057, 5.482, 10.86], [5.19, 8.351, 14.356], [0.768, 4.558, 12.201], [9.679, 3.399, 13.667], [1.914, 5.266, 15.644], [4.741, 2.117, 11.66], [9.77, 5.523, 17.926], [10.051, 2.302, 17.677], [0.162, 7.003, 12.288], [6.102, 3.223, 12.655], [9.169, 6.248, 14.946], [3.18, 6.912, 15.105], [0.713, 1.687, 15.936], [9.822, 8.548, 17.908], [6.559, 4.84, 13.118], [8.553, 9.352, 14.753], [2.187, 5.764, 17.702], [2.023, 1.59, 18.457]]}, "structure_after_r2SCAN": {"cell_angstrom": [10.5, 10.5, 29.0], "elements": "O Si Si O O Si Si O O Si O O Si O O O O O Si O O O O O O O O O Si O O Si O O O Si Si O O O Si O O O Si O O Si O O Si Si Si O Si O O O O Si O O Si Si Si O Si Si O O O O O O Hf O Hf Hf O O O O Hf Hf O Hf O O O O O O Hf Hf O O Hf Hf O O Hf O O Hf Hf O O O O Hf Hf O O Hf O O Hf O O O O O Hf O O Hf O Hf O Hf O O O O Hf O O O Hf O O O O Hf O Zr O Zr O O O O Zr Zr Zr O O O O Ga O Zr O Ga O O O", "tags": "01110100000101101000111101010101000000001111011110100011100101011101100111221122212122111222121122112212222111121121112212121211122222121122112111111111111111111111111", "positions_angstrom": [[0.079, 10.281, 7.664], [2.043, 3.654, 12.784], [7.55, 5.851, 10.273], [0.587, 3.399, 9.75], [1.404, 2.57, 7.46], [6.957, 3.218, 9.08], [5.028, 10.358, 7.028], [2.867, 2.865, 5.35], [10.083, 4.404, 7.684], [9.795, 4.608, 6.072], [2.537, 8.238, 8.432], [9.501, 2.577, 11.833], [1.362, 2.436, 5.839], [8.825, 8.583, 11.622], [2.813, 4.617, 13.801], [9.0, 10.304, 5.505], [6.667, 9.684, 10.755], [5.268, 10.115, 8.608], [1.043, 3.939, 8.26], [8.203, 4.44, 5.721], [8.738, 9.172, 9.106], [4.005, 6.727, 12.345], [9.503, 2.095, 14.947], [0.699, 8.732, 10.35], [4.459, 1.349, 6.725], [8.461, 2.905, 9.519], [0.972, 0.906, 5.448], [6.26, 5.994, 11.417], [0.024, 10.211, 6.027], [7.405, 7.32, 9.704], [4.045, 9.175, 6.495], [4.384, 6.952, 13.939], [6.815, 3.069, 7.504], [0.403, 8.743, 5.505], [2.076, 5.134, 7.865], [9.358, 0.05, 8.716], [3.682, 5.298, 8.087], [0.218, 3.483, 5.312], [10.279, 6.094, 5.623], [7.656, 1.917, 5.386], [4.7, 6.592, 10.868], [0.295, 9.45, 13.066], [2.976, 3.105, 11.611], [10.514, 4.932, 14.922], [0.621, 7.326, 6.246], [4.067, 5.585, 9.724], [4.443, 1.329, 13.396], [5.143, 9.67, 10.15], [4.272, 0.189, 10.985], [2.228, 7.192, 6.035], [10.439, 8.523, 11.806], [4.264, 2.882, 6.196], [7.805, 0.562, 6.25], [8.265, 0.832, 7.795], [9.795, 2.478, 10.268], [5.804, 2.447, 9.853], [6.905, 4.844, 9.251], [6.435, 10.212, 6.246], [4.238, 3.925, 7.454], [10.186, 9.174, 14.611], [4.31, 6.599, 7.334], [1.046, 6.249, 9.959], [3.308, 7.849, 7.044], [0.147, 5.757, 11.227], [1.133, 7.701, 9.136], [9.979, 0.899, 9.926], [7.058, 3.302, 5.934], [7.868, 8.719, 10.349], [4.73, 8.078, 10.267], [5.545, 3.432, 5.317], [0.199, 7.421, 7.83], [1.178, 2.606, 13.713], [9.631, 7.159, 19.836], [4.587, 3.903, 19.624], [4.185, 3.758, 21.954], [0.303, 3.761, 23.428], [5.902, 9.06, 19.278], [3.156, 7.429, 18.209], [5.6, 5.513, 21.471], [3.071, 5.508, 21.666], [2.745, 0.257, 23.476], [10.444, 7.606, 14.961], [6.848, 2.007, 23.054], [0.585, 5.493, 19.291], [8.322, 5.509, 21.666], [6.849, 9.007, 23.054], [7.486, 3.875, 16.002], [2.014, 9.22, 18.194], [4.898, 6.332, 17.653], [7.994, 7.257, 23.478], [5.554, 3.761, 23.426], [5.598, 2.011, 21.468], [3.2, 3.419, 17.924], [1.6, 9.006, 23.056], [7.095, 8.709, 17.524], [9.694, 3.801, 19.768], [1.599, 5.507, 23.056], [4.186, 7.259, 21.955], [0.442, 10.236, 15.536], [7.73, 6.823, 15.854], [1.599, 2.008, 23.054], [0.304, 0.261, 23.427], [4.568, 1.89, 17.843], [9.437, 3.758, 21.954], [9.436, 7.26, 21.954], [0.303, 7.263, 23.43], [0.349, 2.012, 21.47], [4.316, 4.194, 16.41], [7.177, 5.342, 18.079], [8.4, 7.182, 18.112], [5.709, 5.723, 19.404], [3.072, 9.007, 21.666], [5.927, 0.042, 15.597], [8.584, 3.748, 17.663], [7.995, 0.257, 23.477], [1.734, 3.822, 19.362], [6.95, 8.863, 15.574], [6.928, 0.193, 19.43], [2.744, 7.255, 23.478], [3.071, 2.01, 21.665], [7.307, 2.909, 18.855], [8.321, 9.009, 21.666], [3.398, 0.176, 17.84], [2.745, 3.758, 23.48], [1.665, 7.188, 19.587], [9.435, 0.259, 21.953], [4.334, 0.15, 19.791], [5.847, 1.822, 19.41], [6.979, 7.344, 19.654], [4.184, 0.259, 21.953], [5.553, 0.263, 23.427], [0.35, 5.513, 21.472], [8.322, 2.01, 21.664], [5.553, 7.262, 23.429], [0.342, 8.886, 19.279], [0.35, 9.012, 21.47], [5.554, 5.814, 14.263], [8.344, 5.164, 13.504], [6.85, 5.507, 23.056], [5.6, 9.012, 21.471], [4.355, 7.296, 19.856], [10.153, 0.267, 19.768], [7.995, 3.757, 23.478], [0.382, 2.125, 19.344], [1.873, 3.371, 16.325], [4.309, 10.411, 14.582], [2.944, 0.507, 15.882], [5.997, 5.148, 16.251], [4.51, 8.977, 17.695], [9.056, 5.518, 10.799], [5.193, 8.38, 14.224], [0.745, 4.538, 12.127], [9.671, 3.42, 13.591], [1.959, 5.242, 15.499], [4.735, 2.145, 11.577], [9.744, 5.513, 17.72], [10.036, 2.305, 17.498], [0.204, 6.988, 12.264], [6.105, 3.307, 12.48], [9.205, 6.269, 14.835], [3.2, 6.914, 15.023], [0.74, 1.682, 15.797], [9.776, 8.534, 17.712], [6.595, 4.884, 13.024], [8.562, 9.368, 14.639], [2.169, 5.736, 17.545], [1.982, 1.568, 18.245]]}, "run_times": ["melt and quench of 2 cells with the learned potential PET-MAD, 64 runs (167 atoms): 3,161 to 8,061 s each on 4 vCPUs (AMD EPYC).", "r²SCAN relaxation, 128 runs (167 atoms): 102 to 1,540 s each on 16 vCPUs (AMD EPYC, Intel Xeon).", "HSE06 single point, 4 runs (167 atoms): 429 to 644 s each on 16 vCPUs (AMD EPYC)."]}